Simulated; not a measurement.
{"material": "Nb₃Ga₂ on H-terminated diamond(001)", "family": "contacts to diamond", "design": {"semiconductor": "diamond", "face": "(001)", "contact": "Nb3Ga2", "termination": "H"}, "name": "Nb₃Ga₂ on H-terminated diamond(001)", "semiconductor": "diamond", "semiconductor_face": "(001)", "contact": "Nb3Ga2", "contact_structure": "relaxed from COD 1523839", "contact_space_group": "P4/mbm", "spin": "none, so any magnetic order is left out", "terminating_element": "H", "segregated_element": null, "method": "Periodic cells of alternating semiconductor and contact, each with two interfaces and its own orientation of the contact, which takes the strain. The learned potential PET-MAD chose each cell's endings and arrangement. Our DFT code then relaxed all but the semiconductor's middle in r²SCAN (PAW, 480 eV). A barrier joins r²SCAN's Fermi level to the bulk's HSE06 band edges through the electrostatic potential in that middle, with spin–orbit coupling in the valence edge. It and the interface energy are means of the cell's two interfaces. The interface energy is against the bulk semiconductor and the strained contact, whose strain energy is the learned potential's, at the chemical potentials given, which are in the middle of any range that is left free, and against the pure element for any added atoms. That with no reservoir has each cell at the potentials that favour it least, of those that the two crystals allow. A relaxation has settled once its forces are under 0.12 eV/Å and the next step promises under 0.03 eV, or once they are under 0.35 eV/Å and two steps have gained under 0.03 eV.", "check_against_measurements": {"summary": "This method failed its comparison with measurements on such contacts. Against published hole barriers of 38 contacts on bare or terminated diamond, it was 0.62 eV off (root mean square), and 0.31 eV too high on average. The difference between two contacts or terminations was 0.66 eV off, which ties with the 0.67 eV of predicting none. Compounds and interface energies are unchecked. That comparison came before terminated faces were made to keep their order, and a rerun of most of those cases was no better. The calculated gap is 5.30 eV, against a measured 5.47 (as quoted by Baumann and Nemanich, Journal of Applied Physics 83, 2072, 1998). So these values are this method's, and aren't known to be a real contact's.", "properties": {}}, "notes": ["every interface is clean and at 0 K; the search lets the outer 3 to 4 Å of each crystal mix, which for a reactive metal can take up most or all of the contact, as that may be only 11 Å thick", "the search is short and can miss the lowest arrangement, and the barriers have no image lowering or band bending", "the k-mesh is shifted to leave out the zone's centre, so states at a band's very edge aren't sampled; a negative barrier means that the Fermi level lies in the band, and its size is rough", "VASP supplied the band edges' small steps from the k-mesh to the true extrema, and the spin–orbit shift", "each face has one terminating atom for each of its outer atoms, and the search favoured arrangements that keep that layer on it under the contact"], "caution": "Some of these results are doubtful; see the notes after them.", "electron_barrier_eV": 4.9, "hole_barrier_eV": 0.4, "hse06_band_gap_eV": 5.3, "interface_energy_J_per_m2": 2.2, "interface_energy_with_no_reservoir_J_per_m2": 2.38, "values_are": "means over the cells", "cells_without_a_result": 0, "barrier_standard_error_eV": 0.1, "barrier_standard_error_is": "from the 0.14 eV by which such a contact's cells usually scatter", "chemical_potentials_against_the_elements_eV": {"C": 0.0, "Nb": -0.37, "Ga": -0.56}, "cells": [{"contact_face": "(100)", "contact_strains_percent": [3.1, 1.4], "area_angstrom2": 50.7, "formula": "C176H16Ga16Nb22", "electron_barrier_eV": 4.92, "hole_barrier_eV": 0.38, "interface_energy_J_per_m2": 2.19, "k_mesh": [4, 4, 1], "largest_force_eV_per_angstrom": 0.304, "relaxation_settled": true, "thickest_mixed_layer_angstrom": 0.0, "contact_atoms": 38, "contact_atoms_over_3.6_angstrom_from_the_semiconductors": 38, "structure_from_the_learned_potential": {"lattice_angstrom": [[5.035, 5.035, 0.0], [-5.035, 5.035, 0.0], [-0.46, 3.258, 38.011]], "species": ["Nb", "Nb", "Ga", "Ga", "Nb", "Nb", "Nb", "Nb", "Ga", "Ga", "H", "H", "H", "H", "H", "H", "H", "H", "C", "C", "C", "C", "C", "C", "C", "C", "C", "C", "C", "C", "C", "C", "C", "C", "C", "C", "C", "C", "C", "C", "C", "C", "C", "C", "C", "C", "C", "C", "C", "C", "C", "C", "C", "C", "C", "C", "C", "C", "C", "C", "C", "C", "C", "C", "C", "C", "C", "C", "C", "C", "C", "C", "C", "C", "C", "C", "C", "C", "C", "C", "C", "C", "C", "C", "C", "C", "C", "C", "C", "C", "C", "C", "C", "C", "C", "C", "C", "C", "C", "C", "C", "C", "C", "C", "C", "C", "C", "C", "C", "C", "C", "C", "C", "C", "C", "C", "C", "C", "C", "C", "C", "C", "C", "C", "C", "C", "C", "C", "C", "C", "C", "C", "C", "C", "C", "C", "C", "C", "C", "C", "C", "C", "C", "C", "C", "C", "C", "C", "C", "C", "C", "C", "C", "C", "C", "C", "C", "C", "C", "C", "C", "C", "C", "C", "C", "C", "C", "C", "C", "C", "C", "C", "C", "C", "C", "C", "C", "C", "C", "C", "C", "C", "C", "C", "C", "C", "C", "C", "C", "C", "C", "C", "C", "C", "H", "H", "H", "H", "H", "H", "H", "H", "Ga", "Ga", "Nb", "Nb", "Nb", "Nb", "Ga", "Ga", "Nb", "Nb", "Ga", "Ga", "Nb", "Nb", "Nb", "Nb", "Ga", "Ga", "Nb", "Nb", "Ga", "Ga", "Nb", "Nb", "Nb", "Nb", "Ga", "Ga"], "cartesian_positions_angstrom": [[-0.496, 7.168, -15.139], [2.023, 4.651, -15.135], [-2.412, 5.245, -14.112], [0.103, 2.732, -14.112], [-5.182, 5.002, -14.003], [-2.666, 2.477, -13.998], [-2.412, 7.765, -13.214], [0.108, 5.256, -13.213], [0.174, 7.849, -12.506], [2.697, 5.317, -12.495], [-1.247, 8.832, -9.823], [1.248, 3.778, -9.829], [-1.238, 3.783, -9.836], [1.251, 6.299, -9.816], [1.231, 1.273, -9.837], [-1.235, 6.299, -9.822], [1.241, 8.821, -9.822], [-1.232, 1.274, -9.826], [-0.806, 8.815, -8.823], [-0.808, 3.776, -8.831], [0.813, 3.78, -8.825], [-0.806, 1.263, -8.819], [0.808, 1.266, -8.828], [0.82, 6.294, -8.812], [-0.8, 6.294, -8.819], [0.811, 8.818, -8.816], [-3.867, 5.045, -8.013], [3.87, 5.037, -8.014], [-1.165, 2.522, -8.009], [1.168, 2.52, -8.014], [-1.161, 7.556, -8.009], [1.169, 7.557, -8.008], [-1.164, 5.033, -8.011], [1.165, 5.034, -8.006], [-2.517, 5.034, -7.198], [2.52, 2.52, -7.2], [2.518, 5.035, -7.199], [-2.519, 2.52, -7.199], [0.005, 2.521, -7.026], [0.002, 10.075, -7.024], [0.0, 5.037, -7.022], [0.003, 7.56, -7.02], [-2.518, 6.294, -6.277], [2.516, 3.776, -6.271], [2.521, 6.296, -6.277], [-2.516, 3.778, -6.275], [0.003, 1.263, -6.177], [0.004, 3.779, -6.174], [-0.001, 6.298, -6.175], [0.0, 8.817, -6.17], [1.273, 3.778, -5.336], [-3.763, 6.293, -5.338], [-1.268, 3.776, -5.341], [3.764, 3.776, -5.338], [-3.762, 3.781, -5.343], [1.273, 6.296, -5.341], [-1.274, 6.295, -5.336], [3.767, 6.296, -5.34], [1.276, 2.519, -4.453], [-1.272, 5.036, -4.452], [1.272, 7.556, -4.456], [3.766, 5.036, -4.454], [-1.273, 7.555, -4.45], [-3.766, 5.036, -4.45], [1.272, 5.035, -4.452], [-1.274, 2.519, -4.451], [0.0, 0.0, -3.561], [0.0, 2.518, -3.561], [-2.518, 2.518, -3.561], [-2.518, 5.036, -3.561], [2.518, 2.518, -3.561], [2.518, 5.036, -3.561], [0.0, 5.036, -3.561], [0.0, 7.553, -3.561], [0.0, 1.259, -2.67], [0.0, 3.777, -2.67], [-2.518, 3.777, -2.67], [-2.518, 6.294, -2.67], [2.518, 3.777, -2.67], [2.518, 6.294, -2.67], [0.0, 6.294, -2.67], [0.0, 8.812, -2.67], [-3.777, 3.777, -1.78], [1.259, 1.259, -1.78], [-1.259, 1.259, -1.78], [-1.259, 3.777, -1.78], [-1.259, 6.294, -1.78], [3.777, 3.777, -1.78], [1.259, 3.777, -1.78], [1.259, 6.294, -1.78], [-3.777, 5.036, -0.89], [1.259, 2.518, -0.89], [-1.259, 2.518, -0.89], [-1.259, 5.036, -0.89], [-1.259, 7.553, -0.89], [3.777, 5.036, -0.89], [1.259, 5.036, -0.89], [1.259, 7.553, -0.89], [-2.518, 2.518, 0.0], [-2.518, 5.036, 0.0], [0.0, 0.0, 0.0], [0.0, 2.518, 0.0], [0.0, 5.036, 0.0], [0.0, 7.553, 0.0], [2.518, 2.518, 0.0], [2.518, 5.036, 0.0], [-2.518, 3.777, 0.89], [-2.518, 6.294, 0.89], [0.0, 1.259, 0.89], [0.0, 3.777, 0.89], [0.0, 6.294, 0.89], [0.0, 8.812, 0.89], [2.518, 3.777, 0.89], [2.518, 6.294, 0.89], [-1.259, 1.259, 1.78], [-1.259, 3.777, 1.78], [-3.777, 3.777, 1.78], [1.259, 1.259, 1.78], [1.259, 3.777, 1.78], [1.259, 6.294, 1.78], [-1.259, 6.294, 1.78], [3.777, 3.777, 1.78], [-1.259, 2.518, 2.67], [-1.259, 5.036, 2.67], [-3.777, 5.036, 2.67], [1.259, 2.518, 2.67], [1.259, 5.036, 2.67], [1.259, 7.553, 2.67], [-1.259, 7.553, 2.67], [3.777, 5.036, 2.67], [0.0, 0.0, 3.561], [0.0, 2.518, 3.561], [-2.518, 2.518, 3.561], [-2.518, 5.036, 3.561], [2.518, 2.518, 3.561], [2.518, 5.036, 3.561], [0.0, 5.036, 3.561], [0.0, 7.553, 3.561], [-2.519, 6.293, 4.443], [2.514, 3.776, 4.446], [2.515, 6.294, 4.442], [-2.521, 3.776, 4.442], [-0.002, 6.294, 4.454], [0.002, 8.812, 4.456], [-0.004, 3.777, 4.455], [-0.004, 1.26, 4.453], [-1.276, 6.292, 5.337], [1.272, 6.298, 5.333], [-3.766, 6.296, 5.334], [3.759, 6.293, 5.334], [-3.761, 3.777, 5.34], [3.762, 3.776, 5.337], [-1.277, 3.775, 5.339], [1.268, 3.778, 5.34], [-1.275, 7.552, 6.226], [-1.28, 2.515, 6.225], [1.269, 2.518, 6.228], [-1.275, 5.032, 6.229], [1.272, 7.552, 6.228], [-3.761, 5.037, 6.227], [3.757, 5.037, 6.228], [1.266, 5.04, 6.226], [-0.003, 5.034, 7.07], [-0.003, 7.556, 7.064], [-0.002, 0.002, 7.061], [-0.007, 2.519, 7.064], [-2.519, 7.555, 7.167], [-2.519, 5.038, 7.17], [-2.519, 2.518, 7.172], [2.508, 5.04, 7.167], [-0.005, 6.297, 7.914], [-0.008, 8.815, 7.912], [-0.005, 1.261, 7.916], [-0.005, 3.775, 7.919], [2.512, 3.78, 8.09], [-2.523, 3.778, 8.096], [-2.527, 6.296, 8.095], [2.511, 6.294, 8.095], [-1.17, 8.817, 8.901], [-1.172, 6.298, 8.904], [1.159, 6.297, 8.903], [-1.172, 1.262, 8.906], [1.154, 8.817, 8.903], [1.16, 3.776, 8.904], [-1.169, 3.776, 8.909], [1.157, 1.262, 8.912], [-0.818, 2.517, 9.721], [-0.814, 7.559, 9.712], [0.801, 7.557, 9.711], [0.803, 5.036, 9.708], [-4.239, 5.038, 9.718], [4.217, 5.037, 9.714], [-0.814, 5.04, 9.716], [0.8, 2.52, 9.724], [-1.26, 2.505, 10.722], [1.24, 5.049, 10.709], [-1.247, 7.559, 10.714], [1.228, 7.553, 10.717], [-3.809, 5.042, 10.724], [3.791, 5.039, 10.72], [1.223, 2.52, 10.733], [-1.239, 5.05, 10.724], [0.903, 7.249, 13.434], [3.424, 4.723, 13.435], [-1.548, 2.278, 14.157], [-4.062, 4.8, 14.159], [-1.293, 7.568, 14.944], [1.226, 5.054, 14.942], [-1.536, 4.804, 15.02], [0.979, 2.289, 15.021], [4.085, 5.394, 16.068], [1.568, 7.912, 16.069], [2.192, 3.5, 16.91], [-0.325, 6.017, 16.91], [-3.05, 5.809, 17.293], [-0.533, 3.292, 17.294], [-0.56, 8.3, 18.26], [1.958, 5.783, 18.26], [-0.305, 1.003, 18.625], [-2.822, 3.521, 18.626], [1.564, 2.88, 19.472], [-0.953, 5.398, 19.472], [3.438, 4.749, 20.316], [0.922, 7.266, 20.317], [-3.862, 5.0, 20.685], [-1.342, 2.483, 20.687], [-1.367, 7.494, 21.644], [1.15, 4.976, 21.647], [0.94, 2.248, 22.037], [-1.58, 4.769, 22.035]]}, "structure_relaxed_in_r2scan": {"lattice_angstrom": [[5.035, 5.035, 0.0], [-5.035, 5.035, 0.0], [-0.456, 3.27, 38.007]], "species": ["Nb", "Nb", "Ga", "Ga", "Nb", "Nb", "Nb", "Nb", "Ga", "Ga", "H", "H", "H", "H", "H", "H", "H", "H", "C", "C", "C", "C", "C", "C", "C", "C", "C", "C", "C", "C", "C", "C", "C", "C", "C", "C", "C", "C", "C", "C", "C", "C", "C", "C", "C", "C", "C", "C", "C", "C", "C", "C", "C", "C", "C", "C", "C", "C", "C", "C", "C", "C", "C", "C", "C", "C", "C", "C", "C", "C", "C", "C", "C", "C", "C", "C", "C", "C", "C", "C", "C", "C", "C", "C", "C", "C", "C", "C", "C", "C", "C", "C", "C", "C", "C", "C", "C", "C", "C", "C", "C", "C", "C", "C", "C", "C", "C", "C", "C", "C", "C", "C", "C", "C", "C", "C", "C", "C", "C", "C", "C", "C", "C", "C", "C", "C", "C", "C", "C", "C", "C", "C", "C", "C", "C", "C", "C", "C", "C", "C", "C", "C", "C", "C", "C", "C", "C", "C", "C", "C", "C", "C", "C", "C", "C", "C", "C", "C", "C", "C", "C", "C", "C", "C", "C", "C", "C", "C", "C", "C", "C", "C", "C", "C", "C", "C", "C", "C", "C", "C", "C", "C", "C", "C", "C", "C", "C", "C", "C", "C", "C", "C", "C", "C", "H", "H", "H", "H", "H", "H", "H", "H", "Ga", "Ga", "Nb", "Nb", "Nb", "Nb", "Ga", "Ga", "Nb", "Nb", "Ga", "Ga", "Nb", "Nb", "Nb", "Nb", "Ga", "Ga", "Nb", "Nb", "Ga", "Ga", "Nb", "Nb", "Nb", "Nb", "Ga", "Ga"], "cartesian_positions_angstrom": [[-0.476, 7.175, -15.188], [2.042, 4.658, -15.186], [-2.379, 5.269, -14.131], [0.136, 2.754, -14.132], [-5.176, 4.993, -14.012], [-2.66, 2.472, -14.01], [-2.376, 7.793, -13.244], [0.144, 5.278, -13.24], [0.177, 7.832, -12.563], [2.698, 5.309, -12.559], [-1.233, 8.807, -9.839], [1.245, 3.786, -9.853], [-1.235, 3.785, -9.839], [1.242, 6.287, -9.841], [1.24, 1.262, -9.834], [-1.234, 6.291, -9.843], [1.248, 8.812, -9.834], [-1.254, 1.256, -9.841], [-0.808, 8.808, -8.832], [-0.803, 3.78, -8.835], [0.819, 3.78, -8.844], [-0.815, 1.258, -8.838], [0.809, 1.264, -8.829], [0.814, 6.291, -8.835], [-0.808, 6.288, -8.835], [0.812, 8.811, -8.831], [-3.87, 5.036, -8.027], [3.87, 5.033, -8.024], [-1.163, 2.52, -8.024], [1.17, 2.524, -8.026], [-1.167, 7.549, -8.025], [1.163, 7.55, -8.021], [-1.165, 5.033, -8.021], [1.169, 5.035, -8.025], [-2.52, 5.034, -7.22], [2.518, 2.521, -7.218], [2.52, 5.036, -7.214], [-2.518, 2.518, -7.218], [0.005, 2.521, -7.033], [0.002, 10.073, -7.033], [0.004, 5.037, -7.034], [-0.004, 7.555, -7.031], [-2.518, 6.296, -6.293], [2.519, 3.777, -6.288], [2.516, 6.295, -6.286], [-2.517, 3.778, -6.288], [-0.0, 1.261, -6.176], [-0.0, 3.78, -6.178], [-0.001, 6.294, -6.176], [0.006, 8.814, -6.177], [1.276, 3.777, -5.342], [-3.76, 6.294, -5.346], [-1.272, 3.777, -5.34], [3.764, 3.775, -5.345], [-3.758, 3.775, -5.34], [1.272, 6.293, -5.34], [-1.276, 6.293, -5.344], [3.761, 6.292, -5.339], [1.274, 2.515, -4.453], [-1.271, 5.038, -4.451], [1.272, 7.552, -4.451], [3.764, 5.03, -4.45], [-1.273, 7.552, -4.452], [-3.765, 5.036, -4.453], [1.272, 5.034, -4.449], [-1.273, 2.518, -4.45], [0.0, 0.0, -3.561], [0.0, 2.518, -3.561], [-2.518, 2.518, -3.561], [-2.518, 5.036, -3.561], [2.518, 2.518, -3.561], [2.518, 5.036, -3.561], [0.0, 5.036, -3.561], [0.0, 7.553, -3.561], [0.0, 1.259, -2.67], [0.0, 3.777, -2.67], [-2.518, 3.777, -2.67], [-2.518, 6.294, -2.67], [2.518, 3.777, -2.67], [2.518, 6.294, -2.67], [0.0, 6.294, -2.67], [0.0, 8.812, -2.67], [-3.777, 3.777, -1.78], [1.259, 1.259, -1.78], [-1.259, 1.259, -1.78], [-1.259, 3.777, -1.78], [-1.259, 6.294, -1.78], [3.777, 3.777, -1.78], [1.259, 3.777, -1.78], [1.259, 6.294, -1.78], [-3.777, 5.036, -0.89], [1.259, 2.518, -0.89], [-1.259, 2.518, -0.89], [-1.259, 5.036, -0.89], [-1.259, 7.553, -0.89], [3.777, 5.036, -0.89], [1.259, 5.036, -0.89], [1.259, 7.553, -0.89], [-2.518, 2.518, 0.0], [-2.518, 5.036, 0.0], [0.0, 0.0, 0.0], [0.0, 2.518, 0.0], [0.0, 5.036, 0.0], [0.0, 7.553, 0.0], [2.518, 2.518, 0.0], [2.518, 5.036, 0.0], [-2.518, 3.777, 0.89], [-2.518, 6.294, 0.89], [0.0, 1.259, 0.89], [0.0, 3.777, 0.89], [0.0, 6.294, 0.89], [0.0, 8.812, 0.89], [2.518, 3.777, 0.89], [2.518, 6.294, 0.89], [-1.259, 1.259, 1.78], [-1.259, 3.777, 1.78], [-3.777, 3.777, 1.78], [1.259, 1.259, 1.78], [1.259, 3.777, 1.78], [1.259, 6.294, 1.78], [-1.259, 6.294, 1.78], [3.777, 3.777, 1.78], [-1.259, 2.518, 2.67], [-1.259, 5.036, 2.67], [-3.777, 5.036, 2.67], [1.259, 2.518, 2.67], [1.259, 5.036, 2.67], [1.259, 7.553, 2.67], [-1.259, 7.553, 2.67], [3.777, 5.036, 2.67], [0.0, 0.0, 3.561], [0.0, 2.518, 3.561], [-2.518, 2.518, 3.561], [-2.518, 5.036, 3.561], [2.518, 2.518, 3.561], [2.518, 5.036, 3.561], [0.0, 5.036, 3.561], [0.0, 7.553, 3.561], [-2.519, 6.294, 4.445], [2.52, 3.776, 4.447], [2.522, 6.294, 4.449], [-2.518, 3.776, 4.45], [0.0, 6.295, 4.46], [-0.002, 8.811, 4.458], [0.004, 3.777, 4.461], [-0.0, 1.259, 4.461], [-1.275, 6.294, 5.34], [1.274, 6.29, 5.34], [-3.762, 6.296, 5.342], [3.765, 6.296, 5.347], [-3.766, 3.773, 5.342], [3.763, 3.775, 5.344], [-1.271, 3.782, 5.342], [1.276, 3.776, 5.344], [-1.276, 7.551, 6.234], [-1.272, 2.524, 6.234], [1.277, 2.518, 6.235], [-1.274, 5.037, 6.238], [1.273, 7.548, 6.234], [-3.76, 5.034, 6.231], [3.765, 5.035, 6.236], [1.28, 5.034, 6.238], [0.003, 5.036, 7.071], [-0.001, 7.552, 7.07], [0.003, 0.003, 7.071], [0.002, 2.516, 7.071], [-2.518, 7.555, 7.181], [-2.521, 5.039, 7.181], [-2.517, 2.521, 7.179], [2.523, 5.036, 7.184], [-0.001, 6.294, 7.922], [0.001, 8.814, 7.921], [0.001, 1.26, 7.924], [-0.001, 3.776, 7.924], [2.514, 3.775, 8.106], [-2.515, 3.779, 8.104], [-2.516, 6.296, 8.107], [2.514, 6.296, 8.103], [-1.169, 8.814, 8.907], [-1.165, 6.294, 8.914], [1.163, 6.299, 8.911], [-1.17, 1.257, 8.908], [1.17, 8.815, 8.91], [1.166, 3.784, 8.916], [-1.168, 3.779, 8.915], [1.168, 1.254, 8.914], [-0.811, 2.517, 9.712], [-0.814, 7.557, 9.72], [0.806, 7.561, 9.717], [0.815, 5.041, 9.726], [-4.224, 5.034, 9.725], [4.227, 5.034, 9.715], [-0.806, 5.036, 9.727], [0.81, 2.518, 9.717], [-1.253, 2.514, 10.714], [1.252, 5.044, 10.728], [-1.246, 7.56, 10.723], [1.237, 7.565, 10.723], [-3.786, 5.034, 10.73], [3.799, 5.034, 10.722], [1.237, 2.526, 10.724], [-1.232, 5.031, 10.736], [0.925, 7.265, 13.457], [3.442, 4.745, 13.458], [-1.558, 2.263, 14.137], [-4.075, 4.782, 14.141], [-1.274, 7.583, 14.907], [1.243, 5.067, 14.906], [-1.552, 4.786, 15.028], [0.964, 2.27, 15.029], [4.095, 5.4, 16.084], [1.578, 7.918, 16.084], [2.193, 3.498, 16.88], [-0.324, 6.016, 16.88], [-3.051, 5.807, 17.259], [-0.533, 3.29, 17.259], [-0.548, 8.31, 18.218], [1.97, 5.793, 18.217], [-0.282, 1.023, 18.62], [-2.8, 3.54, 18.62], [1.581, 2.887, 19.451], [-0.936, 5.404, 19.451], [3.445, 4.751, 20.283], [0.928, 7.268, 20.283], [-3.842, 5.016, 20.684], [-1.324, 2.499, 20.684], [-1.34, 7.519, 21.643], [1.178, 5.001, 21.644], [0.97, 2.274, 22.023], [-1.549, 4.793, 22.022]]}}, {"contact_face": "(001)", "contact_strains_percent": [3.1, 3.1], "area_angstrom2": 50.7, "formula": "C176H16Ga20Nb26", "electron_barrier_eV": 4.88, "hole_barrier_eV": 0.42, "interface_energy_J_per_m2": 2.21, "k_mesh": [4, 4, 1], "largest_force_eV_per_angstrom": 0.283, "relaxation_settled": true, "thickest_mixed_layer_angstrom": 0.0, "contact_atoms": 46, "contact_atoms_over_3.6_angstrom_from_the_semiconductors": 46, "structure_from_the_learned_potential": {"lattice_angstrom": [[5.035, 5.035, 0.0], [-5.035, 5.035, 0.0], [3.342, -0.237, 39.941]], "species": ["Nb", "Nb", "Nb", "Nb", "Nb", "Nb", "Ga", "Ga", "Ga", "Ga", "H", "H", "H", "H", "H", "H", "H", "H", "C", "C", "C", "C", "C", "C", "C", "C", "C", "C", "C", "C", "C", "C", "C", "C", "C", "C", "C", "C", "C", "C", "C", "C", "C", "C", "C", "C", "C", "C", "C", "C", "C", "C", "C", "C", "C", "C", "C", "C", "C", "C", "C", "C", "C", "C", "C", "C", "C", "C", "C", "C", "C", "C", "C", "C", "C", "C", "C", "C", "C", "C", "C", "C", "C", "C", "C", "C", "C", "C", "C", "C", "C", "C", "C", "C", "C", "C", "C", "C", "C", "C", "C", "C", "C", "C", "C", "C", "C", "C", "C", "C", "C", "C", "C", "C", "C", "C", "C", "C", "C", "C", "C", "C", "C", "C", "C", "C", "C", "C", "C", "C", "C", "C", "C", "C", "C", "C", "C", "C", "C", "C", "C", "C", "C", "C", "C", "C", "C", "C", "C", "C", "C", "C", "C", "C", "C", "C", "C", "C", "C", "C", "C", "C", "C", "C", "C", "C", "C", "C", "C", "C", "C", "C", "C", "C", "C", "C", "C", "C", "C", "C", "C", "C", "C", "C", "C", "C", "C", "C", "C", "C", "C", "C", "C", "C", "H", "H", "H", "H", "H", "H", "H", "H", "Ga", "Ga", "Ga", "Ga", "Nb", "Nb", "Nb", "Nb", "Nb", "Nb", "Nb", "Nb", "Ga", "Ga", "Ga", "Ga", "Nb", "Nb", "Nb", "Nb", "Nb", "Nb", "Ga", "Ga", "Ga", "Ga", "Nb", "Nb", "Nb", "Nb", "Nb", "Nb", "Ga", "Ga", "Ga", "Ga"], "cartesian_positions_angstrom": [[-0.797, 9.066, -14.343], [0.659, 3.998, -14.343], [-2.6, 5.8, -14.343], [2.463, 7.267, -14.342], [-0.068, 6.538, -13.205], [-0.069, 1.502, -13.14], [1.187, 9.047, -12.65], [2.442, 5.275, -12.661], [-1.323, 4.018, -12.652], [2.455, 2.755, -12.66], [1.229, 3.775, -9.837], [-1.224, 8.812, -9.835], [1.241, 1.26, -9.837], [1.231, 6.29, -9.832], [-1.241, 3.77, -9.833], [-1.232, 1.266, -9.827], [-1.242, 6.289, -9.833], [1.245, 8.807, -9.828], [0.805, 3.772, -8.828], [-0.802, 8.81, -8.825], [0.805, 6.289, -8.826], [-0.803, 1.258, -8.82], [-0.806, 3.777, -8.827], [0.811, 1.259, -8.831], [-0.808, 6.29, -8.828], [0.81, 8.81, -8.823], [-1.161, 2.52, -8.018], [1.167, 2.516, -8.017], [1.165, 5.031, -8.017], [3.875, 5.032, -8.016], [-1.164, 7.549, -8.021], [1.166, 7.55, -8.015], [-3.871, 5.036, -8.016], [-1.166, 5.033, -8.018], [2.52, 5.032, -7.208], [2.52, 2.512, -7.208], [-2.516, 5.036, -7.208], [-2.515, 2.516, -7.206], [0.002, 2.518, -7.029], [-0.001, 5.037, -7.028], [-0.001, 7.553, -7.03], [5.038, 5.034, -7.026], [2.52, 6.292, -6.28], [-2.514, 6.291, -6.279], [2.52, 3.772, -6.283], [-2.514, 3.778, -6.281], [0.0, 6.295, -6.178], [-0.001, 1.258, -6.179], [0.0, 3.777, -6.177], [-0.001, 8.812, -6.178], [3.764, 6.293, -5.338], [-1.272, 3.779, -5.334], [1.272, 6.295, -5.34], [-1.27, 6.293, -5.336], [-3.762, 6.294, -5.339], [1.276, 3.775, -5.339], [3.763, 3.777, -5.336], [-3.763, 3.777, -5.342], [-1.272, 2.516, -4.45], [-1.272, 5.038, -4.445], [-1.272, 7.553, -4.448], [-3.763, 5.034, -4.449], [3.763, 5.036, -4.448], [1.272, 2.516, -4.447], [1.271, 5.036, -4.451], [1.273, 7.555, -4.451], [0.0, 0.0, -3.561], [0.0, 2.518, -3.561], [-2.518, 2.518, -3.561], [-2.518, 5.036, -3.561], [2.518, 2.518, -3.561], [2.518, 5.036, -3.561], [0.0, 5.036, -3.561], [0.0, 7.553, -3.561], [0.0, 1.259, -2.67], [0.0, 3.777, -2.67], [-2.518, 3.777, -2.67], [-2.518, 6.294, -2.67], [2.518, 3.777, -2.67], [2.518, 6.294, -2.67], [0.0, 6.294, -2.67], [0.0, 8.812, -2.67], [-3.777, 3.777, -1.78], [1.259, 1.259, -1.78], [-1.259, 1.259, -1.78], [-1.259, 3.777, -1.78], [-1.259, 6.294, -1.78], [3.777, 3.777, -1.78], [1.259, 3.777, -1.78], [1.259, 6.294, -1.78], [-3.777, 5.036, -0.89], [1.259, 2.518, -0.89], [-1.259, 2.518, -0.89], [-1.259, 5.036, -0.89], [-1.259, 7.553, -0.89], [3.777, 5.036, -0.89], [1.259, 5.036, -0.89], [1.259, 7.553, -0.89], [-2.518, 2.518, 0.0], [-2.518, 5.036, 0.0], [0.0, 0.0, 0.0], [0.0, 2.518, 0.0], [0.0, 5.036, 0.0], [0.0, 7.553, 0.0], [2.518, 2.518, 0.0], [2.518, 5.036, 0.0], [-2.518, 3.777, 0.89], [-2.518, 6.294, 0.89], [0.0, 1.259, 0.89], [0.0, 3.777, 0.89], [0.0, 6.294, 0.89], [0.0, 8.812, 0.89], [2.518, 3.777, 0.89], [2.518, 6.294, 0.89], [-1.259, 1.259, 1.78], [-1.259, 3.777, 1.78], [-3.777, 3.777, 1.78], [1.259, 1.259, 1.78], [1.259, 3.777, 1.78], [1.259, 6.294, 1.78], [-1.259, 6.294, 1.78], [3.777, 3.777, 1.78], [-1.259, 2.518, 2.67], [-1.259, 5.036, 2.67], [-3.777, 5.036, 2.67], [1.259, 2.518, 2.67], [1.259, 5.036, 2.67], [1.259, 7.553, 2.67], [-1.259, 7.553, 2.67], [3.777, 5.036, 2.67], [0.0, 0.0, 3.561], [0.0, 2.518, 3.561], [-2.518, 2.518, 3.561], [-2.518, 5.036, 3.561], [2.518, 2.518, 3.561], [2.518, 5.036, 3.561], [0.0, 5.036, 3.561], [0.0, 7.553, 3.561], [-2.517, 6.296, 4.446], [2.52, 3.777, 4.443], [2.519, 6.292, 4.446], [-2.517, 3.776, 4.442], [0.0, 1.259, 4.453], [0.001, 6.294, 4.453], [0.001, 3.777, 4.453], [0.0, 8.812, 4.456], [-3.764, 6.294, 5.336], [3.765, 6.293, 5.336], [-1.271, 6.294, 5.337], [-1.273, 3.778, 5.334], [1.276, 3.775, 5.334], [1.272, 6.297, 5.336], [3.761, 3.778, 5.337], [-3.76, 3.776, 5.334], [1.274, 7.555, 6.221], [-1.274, 2.517, 6.22], [1.275, 2.517, 6.222], [1.274, 5.035, 6.22], [-3.759, 5.034, 6.22], [-1.272, 5.036, 6.22], [3.76, 5.035, 6.222], [-1.273, 7.555, 6.223], [0.0, 2.52, 7.06], [0.0, 5.036, 7.06], [0.0, -0.001, 7.058], [0.003, 7.554, 7.061], [-2.52, 2.519, 7.162], [-2.515, 5.032, 7.161], [-2.518, 7.55, 7.167], [2.518, 5.036, 7.165], [0.001, 3.779, 7.916], [0.003, 8.812, 7.915], [0.002, 6.296, 7.911], [0.002, 1.259, 7.913], [-2.517, 3.775, 8.091], [-2.516, 6.288, 8.092], [2.52, 6.298, 8.09], [2.521, 3.776, 8.09], [-1.165, 3.779, 8.909], [-1.16, 6.289, 8.901], [1.167, 3.78, 8.905], [-1.163, 1.265, 8.904], [1.164, 6.295, 8.902], [-1.162, 8.81, 8.902], [1.166, 8.808, 8.907], [1.164, 1.26, 8.903], [-0.81, 5.036, 9.718], [-0.813, 2.518, 9.72], [-0.799, 7.55, 9.706], [0.815, 7.551, 9.718], [0.801, 2.518, 9.709], [0.802, 5.04, 9.714], [4.234, 5.036, 9.701], [-4.223, 5.034, 9.712], [-1.251, 2.515, 10.722], [-1.242, 5.032, 10.723], [-1.23, 7.547, 10.712], [1.222, 2.51, 10.719], [1.228, 5.05, 10.721], [1.249, 7.555, 10.723], [-3.789, 5.029, 10.718], [3.802, 5.041, 10.706], [2.018, 3.777, 13.625], [-4.29, 5.036, 13.65], [0.752, 7.555, 13.65], [-0.497, 3.776, 13.668], [3.257, 6.29, 14.15], [-1.779, 6.295, 14.123], [0.762, 5.568, 15.324], [-1.04, 8.8, 15.324], [-2.493, 3.782, 15.324], [0.771, 1.99, 15.325], [3.269, 6.297, 17.054], [-1.767, 6.296, 17.053], [1.994, 3.781, 17.057], [-4.287, 5.019, 17.054], [-0.488, 3.777, 17.054], [0.754, 7.573, 17.057], [-1.034, 8.81, 18.75], [-2.494, 3.78, 18.749], [0.752, 5.565, 18.75], [0.752, 1.99, 18.751], [3.27, 6.297, 20.457], [-1.766, 6.296, 20.457], [1.997, 3.78, 20.459], [-4.284, 5.022, 20.46], [-0.49, 3.779, 20.459], [0.754, 7.571, 20.46], [-1.035, 8.809, 22.169], [-2.493, 3.782, 22.168], [0.749, 5.565, 22.168], [0.752, 1.992, 22.169], [3.27, 6.298, 23.858], [-1.766, 6.297, 23.863], [1.995, 3.784, 23.864], [-4.287, 5.021, 23.865], [-0.487, 3.776, 23.866], [0.758, 7.573, 23.864]]}, "structure_relaxed_in_r2scan": {"lattice_angstrom": [[5.035, 5.035, 0.0], [-5.035, 5.035, 0.0], [3.34, -0.226, 39.876]], "species": ["Nb", "Nb", "Nb", "Nb", "Nb", "Nb", "Ga", "Ga", "Ga", "Ga", "H", "H", "H", "H", "H", "H", "H", "H", "C", "C", "C", "C", "C", "C", "C", "C", "C", "C", "C", "C", "C", "C", "C", "C", "C", "C", "C", "C", "C", "C", "C", "C", "C", "C", "C", "C", "C", "C", "C", "C", "C", "C", "C", "C", "C", "C", "C", "C", "C", "C", "C", "C", "C", "C", "C", "C", "C", "C", "C", "C", "C", "C", "C", "C", "C", "C", "C", "C", "C", "C", "C", "C", "C", "C", "C", "C", "C", "C", "C", "C", "C", "C", "C", "C", "C", "C", "C", "C", "C", "C", "C", "C", "C", "C", "C", "C", "C", "C", "C", "C", "C", "C", "C", "C", "C", "C", "C", "C", "C", "C", "C", "C", "C", "C", "C", "C", "C", "C", "C", "C", "C", "C", "C", "C", "C", "C", "C", "C", "C", "C", "C", "C", "C", "C", "C", "C", "C", "C", "C", "C", "C", "C", "C", "C", "C", "C", "C", "C", "C", "C", "C", "C", "C", "C", "C", "C", "C", "C", "C", "C", "C", "C", "C", "C", "C", "C", "C", "C", "C", "C", "C", "C", "C", "C", "C", "C", "C", "C", "C", "C", "C", "C", "C", "C", "H", "H", "H", "H", "H", "H", "H", "H", "Ga", "Ga", "Ga", "Ga", "Nb", "Nb", "Nb", "Nb", "Nb", "Nb", "Nb", "Nb", "Ga", "Ga", "Ga", "Ga", "Nb", "Nb", "Nb", "Nb", "Nb", "Nb", "Ga", "Ga", "Ga", "Ga", "Nb", "Nb", "Nb", "Nb", "Nb", "Nb", "Ga", "Ga", "Ga", "Ga"], "cartesian_positions_angstrom": [[-0.863, 9.04, -14.296], [0.723, 4.002, -14.295], [-2.586, 5.741, -14.29], [2.449, 7.302, -14.291], [-0.065, 6.523, -13.339], [-0.064, 1.487, -13.339], [1.153, 9.04, -12.672], [2.45, 5.3, -12.66], [-1.288, 4.004, -12.672], [2.45, 2.709, -12.659], [1.23, 3.785, -9.839], [-1.242, 8.81, -9.84], [1.244, 1.251, -9.837], [1.225, 6.299, -9.837], [-1.238, 3.784, -9.836], [-1.246, 1.254, -9.839], [-1.228, 6.296, -9.841], [1.245, 8.81, -9.836], [0.811, 3.781, -8.828], [-0.815, 8.814, -8.833], [0.806, 6.295, -8.825], [-0.816, 1.258, -8.83], [-0.808, 3.778, -8.826], [0.81, 1.258, -8.831], [-0.81, 6.293, -8.829], [0.808, 8.811, -8.829], [-1.169, 2.519, -8.02], [1.166, 2.519, -8.022], [1.166, 5.038, -8.017], [3.861, 5.036, -8.021], [-1.17, 7.554, -8.025], [1.167, 7.553, -8.02], [-3.868, 5.034, -8.02], [-1.166, 5.036, -8.019], [2.515, 5.035, -7.217], [2.517, 2.516, -7.221], [-2.517, 5.03, -7.22], [-2.519, 2.515, -7.218], [-0.0, 2.521, -7.03], [0.001, 5.034, -7.028], [-0.004, 7.552, -7.03], [5.031, 5.037, -7.032], [2.516, 6.293, -6.288], [-2.516, 6.291, -6.293], [2.518, 3.775, -6.29], [-2.517, 3.773, -6.288], [-0.002, 6.292, -6.182], [-0.002, 1.261, -6.182], [-0.003, 3.777, -6.181], [0.001, 8.814, -6.178], [3.763, 6.292, -5.342], [-1.272, 3.776, -5.342], [1.27, 6.294, -5.343], [-1.273, 6.296, -5.344], [-3.763, 6.294, -5.346], [1.27, 3.779, -5.348], [3.762, 3.776, -5.341], [-3.761, 3.778, -5.34], [-1.273, 2.516, -4.453], [-1.273, 5.036, -4.454], [-1.273, 7.552, -4.452], [-3.762, 5.038, -4.452], [3.762, 5.035, -4.451], [1.274, 2.52, -4.456], [1.272, 5.035, -4.453], [1.273, 7.552, -4.452], [0.0, 0.0, -3.561], [0.0, 2.518, -3.561], [-2.518, 2.518, -3.561], [-2.518, 5.036, -3.561], [2.518, 2.518, -3.561], [2.518, 5.036, -3.561], [0.0, 5.036, -3.561], [0.0, 7.553, -3.561], [0.0, 1.259, -2.67], [0.0, 3.777, -2.67], [-2.518, 3.777, -2.67], [-2.518, 6.294, -2.67], [2.518, 3.777, -2.67], [2.518, 6.294, -2.67], [0.0, 6.294, -2.67], [0.0, 8.812, -2.67], [-3.777, 3.777, -1.78], [1.259, 1.259, -1.78], [-1.259, 1.259, -1.78], [-1.259, 3.777, -1.78], [-1.259, 6.294, -1.78], [3.777, 3.777, -1.78], [1.259, 3.777, -1.78], [1.259, 6.294, -1.78], [-3.777, 5.036, -0.89], [1.259, 2.518, -0.89], [-1.259, 2.518, -0.89], [-1.259, 5.036, -0.89], [-1.259, 7.553, -0.89], [3.777, 5.036, -0.89], [1.259, 5.036, -0.89], [1.259, 7.553, -0.89], [-2.518, 2.518, 0.0], [-2.518, 5.036, 0.0], [0.0, 0.0, 0.0], [0.0, 2.518, 0.0], [0.0, 5.036, 0.0], [0.0, 7.553, 0.0], [2.518, 2.518, 0.0], [2.518, 5.036, 0.0], [-2.518, 3.777, 0.89], [-2.518, 6.294, 0.89], [0.0, 1.259, 0.89], [0.0, 3.777, 0.89], [0.0, 6.294, 0.89], [0.0, 8.812, 0.89], [2.518, 3.777, 0.89], [2.518, 6.294, 0.89], [-1.259, 1.259, 1.78], [-1.259, 3.777, 1.78], [-3.777, 3.777, 1.78], [1.259, 1.259, 1.78], [1.259, 3.777, 1.78], [1.259, 6.294, 1.78], [-1.259, 6.294, 1.78], [3.777, 3.777, 1.78], [-1.259, 2.518, 2.67], [-1.259, 5.036, 2.67], [-3.777, 5.036, 2.67], [1.259, 2.518, 2.67], [1.259, 5.036, 2.67], [1.259, 7.553, 2.67], [-1.259, 7.553, 2.67], [3.777, 5.036, 2.67], [0.0, 0.0, 3.561], [0.0, 2.518, 3.561], [-2.518, 2.518, 3.561], [-2.518, 5.036, 3.561], [2.518, 2.518, 3.561], [2.518, 5.036, 3.561], [0.0, 5.036, 3.561], [0.0, 7.553, 3.561], [-2.518, 6.294, 4.443], [2.519, 3.777, 4.446], [2.516, 6.294, 4.442], [-2.518, 3.776, 4.446], [-0.0, 1.26, 4.45], [-0.001, 6.293, 4.452], [0.0, 3.777, 4.449], [-0.001, 8.812, 4.454], [-3.762, 6.295, 5.336], [3.762, 6.295, 5.335], [-1.275, 6.297, 5.338], [-1.271, 3.778, 5.338], [1.271, 3.784, 5.339], [1.273, 6.302, 5.337], [3.762, 3.777, 5.341], [-3.763, 3.78, 5.339], [1.275, 7.558, 6.227], [-1.276, 2.517, 6.225], [1.276, 2.519, 6.222], [1.273, 5.044, 6.227], [-3.764, 5.039, 6.226], [-1.275, 5.038, 6.226], [3.76, 5.038, 6.226], [-1.272, 7.554, 6.229], [0.0, 2.52, 7.062], [-0.002, 5.037, 7.063], [-0.002, -0.001, 7.062], [0.003, 7.556, 7.064], [-2.519, 2.519, 7.173], [-2.52, 5.035, 7.172], [-2.518, 7.551, 7.172], [2.518, 5.04, 7.173], [-0.002, 3.778, 7.916], [-0.002, 8.813, 7.913], [-0.002, 6.297, 7.914], [-0.004, 1.258, 7.914], [-2.521, 3.778, 8.1], [-2.518, 6.294, 8.097], [2.515, 6.297, 8.101], [2.518, 3.777, 8.094], [-1.173, 3.779, 8.907], [-1.172, 6.299, 8.906], [1.17, 3.778, 8.902], [-1.175, 1.26, 8.91], [1.168, 6.298, 8.907], [-1.17, 8.816, 8.903], [1.167, 8.813, 8.906], [1.17, 1.26, 8.904], [-0.812, 5.039, 9.713], [-0.807, 2.519, 9.712], [-0.811, 7.558, 9.715], [0.808, 7.556, 9.713], [0.814, 2.519, 9.712], [0.811, 5.038, 9.712], [4.224, 5.038, 9.716], [-4.229, 5.037, 9.711], [-1.235, 2.515, 10.721], [-1.242, 5.035, 10.722], [-1.238, 7.556, 10.722], [1.238, 2.506, 10.722], [1.24, 5.048, 10.719], [1.237, 7.561, 10.722], [-3.799, 5.038, 10.72], [3.8, 5.048, 10.726], [2.048, 3.778, 13.631], [-4.286, 5.078, 13.636], [0.752, 7.514, 13.636], [-0.548, 3.777, 13.636], [3.26, 6.292, 14.325], [-1.776, 6.298, 14.319], [0.751, 5.506, 15.264], [-0.978, 8.811, 15.264], [-2.55, 3.781, 15.264], [0.753, 2.05, 15.265], [3.272, 6.295, 17.053], [-1.764, 6.297, 17.056], [2.026, 3.778, 17.031], [-4.282, 5.051, 17.028], [-0.52, 3.778, 17.031], [0.755, 7.54, 17.028], [-0.998, 8.811, 18.719], [-2.534, 3.78, 18.718], [0.754, 5.53, 18.718], [0.756, 2.026, 18.719], [3.27, 6.296, 20.428], [-1.765, 6.296, 20.428], [2.019, 3.778, 20.425], [-4.283, 5.044, 20.426], [-0.513, 3.778, 20.421], [0.753, 7.547, 20.425], [-1.0, 8.811, 22.13], [-2.528, 3.779, 22.129], [0.751, 5.528, 22.131], [0.752, 2.028, 22.131], [3.27, 6.296, 23.805], [-1.765, 6.295, 23.799], [2.025, 3.778, 23.82], [-4.283, 5.05, 23.815], [-0.52, 3.778, 23.821], [0.752, 7.541, 23.815]]}}], "notes_on_the_results": {"notes": ["at hole barriers under 0.59 eV the Fermi level is inside r²SCAN's own valence band, whose holes may hold the barrier up", "the search could add or remove atoms at the chemical potentials given, as if from a reservoir, and the interface energy includes what that gained; had the two crystals been their only source, with pure elements left over, the same cells would give 2.38 J/m², or less if those elements reacted in turn"]}, "run_times": ["structure search with the learned potential PET-MAD, 2 runs (230 to 238 atoms): 1,436 to 1,556 s each on 16 vCPUs (AMD EPYC).", "r²SCAN relaxation in our DFT code, 2 runs (230 to 238 atoms): 268 to 362 s each on 16 vCPUs (Intel Xeon).", "r²SCAN single point in our DFT code, 2 runs (230 to 238 atoms): 847 to 1,006 s each on 16 vCPUs (Intel Xeon)."]}